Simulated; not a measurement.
{"material": "amorphous Hf₀.₆La₀.₄O₁.₈ on GaN", "family": "amorphous insulators on GaN and silicon carbide", "design": {"channel": "GaN", "host": "Hf", "guest": "La", "share": 0.4, "nitrogen": 0}, "what": "one cell of amorphous Hf₀.₆La₀.₄O₁.₈", "formula": "Hf21La14O63", "method": "Quenched from the melt with the learned potential PET-MAD, which also gave the vibrations, and relaxed with its cell in r²SCAN (our DFT code). The gap with vibrations is from one snapshot, so its difference from the gap at rest is noisy. A gap is at Γ. It passes over one filled level for every 20 anions, and up to as many empty ones that are spread over fewer than ten atoms. The optical permittivity is from r²SCAN in VASP.", "check_against_measurements": {"summary": "Barriers for holes were compared with 18 photoemission values from three groups, mostly of simple oxides on GaN. A change of insulator within one group's values was 0.63 eV off, against 1.03 eV for predicting no change, but among the metal oxides alone it was hardly better than predicting no change. Barriers for electrons failed the same check (1.6 eV off, no better than no change), and oxynitrides, the interface's own dipole and the other properties are unchecked.", "properties": {"barrier for holes": {"bar": "missed, with an error in a change of 0.63 eV, where 0.5 was allowed and predicting no change gives 1.03", "least_change_taken_as_resolved": "0.65 eV"}}, "failed": {"barrier for electrons": "an error in a change of 1.63 eV, against a bar of 0.50 and 1.60 for predicting no change"}}, "known_limit": "Against 12 measured cases on GaN and SiC, ten of this method's conduction edges were within about 0.8 eV, as often high as low. MgO's was about 3 eV too low, and that of an oxide of Al and Ti 1.5 eV too high. So a change in the barrier for electrons between insulators was no better than predicting none.", "caveats": ["By our own rule, a cell is partly crystallised if its cations' strongest Bragg peak is over half a perfect crystal's. Glassy ones have 0.15 to 0.4 of it, and some lie between.", "The hybrid's gaps of these glasses can miss those of real films by about 2 eV either way. Silica's is 9.9 eV against a measured 8.9 (Afanas'ev and Stesmans, 2000), and MgO's barriers on GaN are 2.3 eV for holes and 0.1 for electrons, against a measured 1.2 and 2.8 (Supardan and colleagues, 2019)."], "quench_ps": 13.8, "partly_crystallised": false, "density_g_cm3": 7.865, "optical_permittivity_zz": 4.146, "gap_ev": {"r2scan": 4.252, "hse06": 5.277, "dielectric_dependent_pbe0": 5.954, "dielectric_dependent_pbe0_with_vibrations": 5.612}, "cations": {"Hf": {"anions_around": 5.905, "median_bond_angstrom": 2.084}, "La": {"anions_around": 7.286, "median_bond_angstrom": 2.511}}, "largest_force_left_ev_angstrom": 0.044, "structure_from_learned_potential": {"lattice_angstrom": [[11.201, 0.0, 0.0], [0.0, 11.201, 0.0], [0.0, 0.0, 11.201]], "sites_fractional": [["Hf", 0.8331, 0.6924, 0.1184], ["Hf", 0.3816, 0.3549, 0.0422], ["Hf", 0.7761, 0.9072, 0.6383], ["La", 0.1717, 0.2083, 0.7893], ["La", 0.9227, 0.6176, 0.8155], ["O", 0.8615, 0.1926, 0.4208], ["O", 0.3818, 0.1845, 0.7347], ["Hf", 0.9755, 0.1068, 0.5426], ["O", 0.9814, 0.2819, 0.6306], ["O", 0.1113, 0.5334, 0.8601], ["O", 0.6263, 0.0799, 0.9946], ["O", 0.2469, 0.3616, 0.1621], ["O", 0.974, 0.7921, 0.1744], ["Hf", 0.2482, 0.3626, 0.335], ["O", 0.6439, 0.2017, 0.7806], ["O", 0.0865, 0.0387, 0.0713], ["O", 0.4159, 0.5134, 0.6376], ["O", 0.2084, 0.3871, 0.645], ["La", 0.6308, 0.8554, 0.9563], ["O", 0.8536, 0.0255, 0.0348], ["La", 0.289, 0.9885, 0.0578], ["O", 0.2239, 0.8137, 0.98], ["Hf", 0.0806, 0.4743, 0.0412], ["O", 0.6847, 0.512, 0.5495], ["La", 0.5488, 0.7424, 0.2565], ["O", 0.9538, 0.1306, 0.8496], ["La", 0.1293, 0.6879, 0.279], ["Hf", 0.7739, 0.1154, 0.875], ["O", 0.9943, 0.5737, 0.6131], ["O", 0.6855, 0.5883, 0.1423], ["O", 0.0154, 0.457, 0.213], ["O", 0.8888, 0.4407, 0.4493], ["O", 0.4448, 0.9712, 0.8803], ["O", 0.4499, 0.798, 0.0803], ["O", 0.9382, 0.1864, 0.2035], ["La", 0.8856, 0.9741, 0.2364], ["Hf", 0.8316, 0.6128, 0.4895], ["O", 0.8374, 0.7576, 0.9559], ["O", 0.3202, 0.4085, 0.8823], ["O", 0.4899, 0.7192, 0.4961], ["Hf", 0.9775, 0.1756, 0.033], ["O", 0.954, 0.9243, 0.5886], ["O", 0.1812, 0.5147, 0.4214], ["O", 0.1663, 0.8337, 0.4509], ["Hf", 0.4871, 0.1447, 0.8732], ["Hf", 0.9214, 0.3322, 0.3004], ["La", 0.0073, 0.9071, 0.9214], ["Hf", 0.2103, 0.0056, 0.4418], ["O", 0.3536, 0.6663, 0.8351], ["O", 0.084, 0.307, 0.9767], ["Hf", 0.4514, 0.1048, 0.3164], ["O", 0.06, 0.7838, 0.755], ["O", 0.5517, 0.3027, 0.9917], ["O", 0.1971, 0.5994, 0.0949], ["O", 0.4869, 0.2417, 0.201], ["O", 0.15, 0.0994, 0.588], ["La", 0.7718, 0.3399, 0.6471], ["La", 0.4315, 0.2957, 0.5786], ["O", 0.969, 0.709, 0.4244], ["O", 0.3455, 0.9434, 0.5622], ["O", 0.757, 0.4881, 0.7842], ["O", 0.3357, 0.6781, 0.3162], ["O", 0.6611, 0.1021, 0.2729], ["O", 0.917, 0.5468, 0.0184], ["Hf", 0.6591, 0.2122, 0.1233], ["La", 0.2914, 0.8689, 0.7615], ["Hf", 0.2636, 0.5275, 0.7586], ["O", 0.6331, 0.2912, 0.4884], ["O", 0.4454, 0.5235, 0.0676], ["O", 0.5162, 0.0961, 0.4871], ["O", 0.4045, 0.445, 0.402], ["O", 0.7444, 0.3408, 0.231], ["O", 0.0863, 0.3043, 0.3991], ["O", 0.2929, 0.0286, 0.2775], ["O", 0.3456, 0.1813, 0.9811], ["O", 0.1839, 0.0127, 0.8447], ["O", 0.778, 0.9452, 0.8138], ["Hf", 0.5103, 0.9025, 0.5141], ["Hf", 0.0598, 0.7585, 0.5759], ["Hf", 0.3427, 0.6727, 0.0134], ["La", 0.6611, 0.4864, 0.9728], ["O", 0.7968, 0.2544, 0.0007], ["O", 0.6008, 0.6652, 0.8878], ["O", 0.7007, 0.9392, 0.4726], ["O", 0.495, 0.9252, 0.3316], ["O", 0.7217, 0.832, 0.16], ["O", 0.8031, 0.7254, 0.6334], ["Hf", 0.3434, 0.6066, 0.4802], ["Hf", 0.6982, 0.1242, 0.4523], ["O", 0.2268, 0.6653, 0.6143], ["Hf", 0.0626, 0.4192, 0.5436], ["O", 0.7256, 0.6466, 0.3571], ["La", 0.5873, 0.6395, 0.6879], ["La", 0.6219, 0.4571, 0.3476], ["O", 0.3271, 0.2152, 0.4083], ["O", 0.7962, 0.0993, 0.6166], ["O", 0.0403, 0.0343, 0.3888], ["O", 0.5932, 0.8621, 0.6716]]}, "structure_after_r2scan": {"lattice_angstrom": [[11.036, 0.108, 0.122], [0.108, 11.187, 0.082], [0.122, 0.082, 11.463]], "sites_fractional": [["Hf", 0.8375, 0.6923, 0.1185], ["Hf", 0.3786, 0.3589, 0.0402], ["Hf", 0.7718, 0.9108, 0.642], ["La", 0.1613, 0.2127, 0.7852], ["La", 0.9148, 0.6213, 0.8126], ["O", 0.8616, 0.195, 0.4163], ["O", 0.3813, 0.1863, 0.741], ["Hf", 0.9751, 0.1054, 0.5361], ["O", 0.98, 0.2778, 0.6252], ["O", 0.107, 0.5367, 0.8595], ["O", 0.6245, 0.0832, 0.0014], ["O", 0.2457, 0.3716, 0.165], ["O", 0.9751, 0.7863, 0.1816], ["Hf", 0.2537, 0.36, 0.3335], ["O", 0.6481, 0.2058, 0.7889], ["O", 0.0894, 0.037, 0.0696], ["O", 0.4151, 0.5051, 0.6369], ["O", 0.2026, 0.3872, 0.6472], ["La", 0.636, 0.8574, 0.9614], ["O", 0.8549, 0.0282, 0.0386], ["La", 0.2925, 0.9879, 0.0568], ["O", 0.2256, 0.8194, 0.9671], ["Hf", 0.0772, 0.4789, 0.0376], ["O", 0.6849, 0.5136, 0.5588], ["La", 0.5439, 0.7346, 0.251], ["O", 0.9553, 0.1369, 0.8548], ["La", 0.1294, 0.6762, 0.2815], ["Hf", 0.7747, 0.1178, 0.8858], ["O", 0.9876, 0.5675, 0.6141], ["O", 0.6861, 0.5936, 0.1459], ["O", 0.0076, 0.4709, 0.2098], ["O", 0.8855, 0.4426, 0.4454], ["O", 0.4511, 0.9756, 0.8819], ["O", 0.4437, 0.7965, 0.0773], ["O", 0.9437, 0.1914, 0.2027], ["La", 0.8855, 0.9719, 0.2349], ["Hf", 0.828, 0.6157, 0.4933], ["O", 0.8492, 0.7644, 0.9604], ["O", 0.3171, 0.4117, 0.8835], ["O", 0.4897, 0.713, 0.4971], ["Hf", 0.9798, 0.1777, 0.0362], ["O", 0.9519, 0.9246, 0.587], ["O", 0.1827, 0.5103, 0.4242], ["O", 0.1686, 0.8292, 0.4506], ["Hf", 0.4872, 0.1498, 0.8764], ["Hf", 0.9229, 0.3362, 0.2981], ["La", 0.0151, 0.9078, 0.9173], ["Hf", 0.2122, 0.001, 0.4367], ["O", 0.359, 0.6651, 0.826], ["O", 0.085, 0.3104, 0.9803], ["Hf", 0.4544, 0.099, 0.3132], ["O", 0.0559, 0.7844, 0.7512], ["O", 0.5523, 0.307, 0.9961], ["O", 0.193, 0.606, 0.086], ["O", 0.4828, 0.24, 0.2014], ["O", 0.1504, 0.0971, 0.5793], ["La", 0.7686, 0.3379, 0.6521], ["La", 0.4229, 0.2845, 0.5749], ["O", 0.9711, 0.7062, 0.4293], ["O", 0.3473, 0.9389, 0.5557], ["O", 0.7537, 0.4839, 0.7889], ["O", 0.3389, 0.6671, 0.3187], ["O", 0.6643, 0.1029, 0.2748], ["O", 0.9078, 0.5436, 0.0128], ["Hf", 0.6578, 0.214, 0.1285], ["La", 0.305, 0.8786, 0.7574], ["Hf", 0.2615, 0.5274, 0.7565], ["O", 0.6302, 0.2894, 0.4984], ["O", 0.4444, 0.5262, 0.0579], ["O", 0.5145, 0.0928, 0.4805], ["O", 0.4082, 0.4376, 0.4056], ["O", 0.7416, 0.3426, 0.2325], ["O", 0.0867, 0.3076, 0.393], ["O", 0.2978, 0.0197, 0.2739], ["O", 0.3465, 0.1835, 0.9865], ["O", 0.1866, 0.0179, 0.8364], ["O", 0.7753, 0.9525, 0.8138], ["Hf", 0.5152, 0.8947, 0.5079], ["Hf", 0.0588, 0.759, 0.5756], ["Hf", 0.3415, 0.6747, 0.0026], ["La", 0.6688, 0.4852, 0.9806], ["O", 0.7977, 0.257, 0.0071], ["O", 0.6135, 0.6705, 0.8899], ["O", 0.705, 0.9396, 0.4758], ["O", 0.5044, 0.9188, 0.3305], ["O", 0.7236, 0.8318, 0.1586], ["O", 0.8007, 0.7284, 0.6351], ["Hf", 0.3451, 0.6011, 0.4838], ["Hf", 0.6986, 0.1248, 0.4532], ["O", 0.225, 0.6601, 0.6135], ["Hf", 0.0597, 0.4179, 0.5402], ["O", 0.7205, 0.6471, 0.3637], ["La", 0.5812, 0.6371, 0.6968], ["La", 0.6273, 0.4565, 0.3622], ["O", 0.3229, 0.2066, 0.4029], ["O", 0.7914, 0.101, 0.6108], ["O", 0.0405, 0.0315, 0.3861], ["O", 0.5861, 0.8615, 0.6693]]}, "run_times": ["r²SCAN and HSE06 on the channel's crystal in our DFT code (4 atoms): 11 s on 16 vCPUs (Intel Xeon).", "melt, quench and vibrations of the glass with PET-MAD, 6 runs (98 atoms): 1,473 to 1,861 s each on 4 vCPUs (AMD EPYC).", "r²SCAN relaxation of the glass in our DFT code, 6 runs (98 atoms): 194 to 507 s each on 16 vCPUs (AMD EPYC, Intel Xeon).", "levels of the glass in our DFT code, once with HSE06 and twice with dielectric-dependent PBE0, 6 runs (98 atoms): 481 to 1,260 s each on 16 vCPUs (AMD EPYC, Intel Xeon).", "melt and quench of the insulator on the channel with PET-MAD, 10 runs (275 atoms): 713 to 2,012 s each on 16 vCPUs (AMD EPYC, Intel Xeon).", "r²SCAN relaxation of the stack in our DFT code, 10 runs (365 atoms): 446 to 1,000 s each on 16 vCPUs (AMD EPYC, Intel Xeon)."]}